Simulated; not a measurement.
{"formula": "Cr3TiTe8", "space_group": "R-3m", "property": "magnetic ground state among collinear orders", "method": {"name": "r²SCAN+rVV10", "program": "dft", "known_error": "On metals of V to Ni other than oxides and halides in our tests, it told rightly whether a magnet has a net moment or is an antiferromagnet in 82 of 96, made strong magnets' net moments 14% too large on average, and gave moments to 13 of 22 that have no magnetic order. Its competing phases and elements may have used any of our builds. Put on one zero, their energies agreed within 0.13 meV per atom in nine of ten, but about one magnetic run in fifty ended in another state."}, "notes": ["The moments are spins alone, and a site's is that within a sphere whose radius is about 0.4 of its atom's shortest bond.", "A label such as Te1 counts that element's sites, in the structure's order.", "The values with spin–orbit coupling rest on a further run, with no atom moved and the spins started along c. All the others leave it out.", "The polarisation is averaged over about 0.1 eV.", "Moments that are too large can reverse the polarisation's sign, as they do in iron.", "In our tests, without rVV10, r²SCAN made most magnetic metals' net moments too large, a few by over half. A weak moment can be several times too large, and even a large one may not be real."], "caution": "Some of these results are doubtful; see the notes after them.", "values": {"magnetic_order": "ferromagnetic", "kind_of_order_is_decided_in_this_method": true, "net_moment_μB_per_formula_unit": 7.62, "magnetisation_T": 0.27, "site_moments_μB": {"Cr": 2.94, "Ti": 0.04, "Te1": -0.17, "Te2": -0.14}, "spin_polarisation_at_fermi_level_percent": 32, "with_spin_orbit": {"sizes_of_spin_moments_μB": {"Cr": 2.95, "Te": 0.14}, "net_spin_moment_μB_per_formula_unit": 7.7}, "without_it_on_the_same_k_points": {"sizes_of_spin_moments_μB": {"Cr": 2.94, "Te": 0.15}, "net_spin_moment_μB_per_formula_unit": 7.56}, "list_of_orders": [{"order": "parallel spins", "energy_meV_per_magnetic_atom": 0}, {"order": "spins opposed in none of the Cr–Cr pairs at 3.76 Å and all at 6.95 Å", "energy_meV_per_magnetic_atom": 5.1}, {"order": "spins opposed in 1/3 of the Cr–Cr pairs at 3.76 Å and 1/6 at 6.95 Å", "energy_meV_per_magnetic_atom": 25}, {"order": "spins opposed in 1/3 of the Cr–Cr pairs at 3.76 Å and 1/3 at 6.95 Å", "energy_meV_per_magnetic_atom": 28}]}, "structure": {"cell": {"a": 7.504, "c": 19.915}, "sites": [["Cr", "9d", 0.5, 0, 0.5], ["Ti", "3b", 0, 0, 0.5], ["Te", "6c", 0, 0, 0.2476], ["Te", "18h", 0.1644, 0.8356, 0.0835]], "relaxed_in": "r²SCAN+rVV10", "starting_structure": "a calculated one from the Alexandria database"}, "ground_state": {"method": "r²SCAN+rVV10", "program": "dft", "energy_above_hull_meV_per_atom": 32}, "notes_on_the_results": {"notes": ["By their coarse meshes of k-points, the list's energies can be several meV off.", "This is the lowest state found from nine collinear starts. The list's distances and energies, per Cr, are from rougher runs with fewer k-points, on the structure relaxed from parallel spins. With the two compared states relaxed and with the full k-points, the best other state lies 4.9 meV per Cr higher. The list leaves out further states, from +31 up."]}}